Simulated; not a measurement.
{"formula": "LaPdPb", "space_group": "P-62m", "property": "phonon-limited electrical resistivity", "method": {"name": "Harmonic phonons and their coupling to the electrons by linear response in r²SCAN, without spin–orbit coupling, and then the Boltzmann equation, whose result our own script scales to the converged plasma energy", "program": "dft", "known_error": "In our tests it gave 0.35 to 1.6 times the measured resistivities of 37 compounds, and typically 0.85 times."}, "notes": ["The mesh of phonons stands for a supercell 13 Å wide. The electrons' smearing of 0.4 eV, with which the phonons were calculated, can hide a weak charge-density wave. For the sums over the Fermi surface, the phonons and their coupling were interpolated onto a much denser mesh.", "The resistivity that is given without an axis is the inverse of the conductivity's mean over directions, the mean free path is a mean too, and the plasma energy a root mean square.", "Spin–orbit coupling is left out, which may matter with Pb.", "In our tests on 20 superconductors, λ in r²SCAN was typically 1.5 times the value inferred from experiment."], "caution": "Some of these results are doubtful; see the notes after them.", "structure": {"cell": {"a": 7.853, "c": 4.218}, "sites": [["La", "3f", 0.4111, 0, 0], ["Pd", "1a", 0, 0, 0], ["Pd", "2d", "1/3", "2/3", 0.5], ["Pb", "3g", 0.7465, 0, 0.5]], "relaxed_in": "r²SCAN", "starting_structure": "a calculated one from the Materials Project"}, "values": {"resistivity_300K_microohm_cm": 53, "resistivity_by_axis_300K_microohm_cm": {"a": 66, "c": 38}, "resistivity_rise_300K_percent_per_K": 0.34, "resistivity_77K_microohm_cm": 12, "resistivity_of_8nm_wire_along_best_of_three_axes_300K_microohm_cm": 49, "current_weighted_mean_free_path_300K_nm": 9.0, "drude_lifetime_300K_fs": 20, "electronic_thermal_conductivity_by_wiedemann_franz_300K_W_per_m_K": 14, "plasma_energy_eV": 2.2, "plasma_energy_by_axis_eV": {"a": 1.8, "c": 2.8}, "root_mean_square_fermi_speed_1e6_m_per_s": 0.39, "states_of_both_spins_at_fermi_level_per_eV_per_atom": 0.29, "electron_phonon_coupling_lambda": 0.19, "transport_electron_phonon_coupling": 0.21, "phonon_energy_below_which_half_of_the_transport_coupling_lies_meV": 9.0, "phonon_energy_below_which_half_of_the_resistivity_at_77K_lies_meV": 8.8}, "ground_state": {"method": "r²SCAN", "program": "dft", "energy_above_hull_meV_per_atom": 0, "magnetic_order": "none"}, "notes_on_the_results": {"notes": ["The density of states is averaged over much less than 0.1 eV, and a mean over that range differs from it.", "In μΩ cm, the resistivity is 1207 times the transport coupling, λ_tr, over the square of the plasma energy in eV, times 0.99 for how fully 300 K excites the phonons, and times 0.98 for the rest: the current favours the states that scatter least, and the bands change within kT of the Fermi level. The rise with temperature and the value at 77 K are by Ziman's formula, which at 77 K lay 10 to 80% above the full Boltzmann equation in our tests.", "The wire is a square one along c, the best of three directions at right angles, whose walls scatter every electron diffusely. Wires in other directions may differ: in our two tests on cubic metals, they gave up to 7% more in NiAl, and about twice as much in ReO₃.", "The mean free path isn't scaled to the converged plasma energy, and its convergence with the mesh for the Fermi surface wasn't checked. With an eighth of the points on the mesh for the Fermi surface, the resistivity comes out within 1%, and the wire's differs by 1%. The full mesh's density of states is within 3% of the converged one. The phonons' own mesh wasn't refined. At q = (0, 0, 0.5) and q = (0.5, 0, 0.5) in the reciprocal axes of the cell that is given, where a distortion would double the primitive cell, the phonons are merely interpolated, so an instability there could be missed."]}, "run_times": {"this_property": ["r²SCAN single point, 2 runs (9 atoms): 12 s (54 k-points) and 50 s (588 k-points) on 4 vCPUs (Intel Xeon).", "r²SCAN relaxation (9 atoms, 225 k-points, 2 steps): 32 s on 4 vCPUs (Intel Xeon).", "r²SCAN DFPT electron–phonon coupling with its ground state, Boltzmann resistivity and Eliashberg equations (9 atoms, 324 k-points, 12-point q-mesh, 6,144-point fine k- and q-mesh): 12 min on 60 vCPUs (Intel Xeon).", "Together these used 12 vCPU-hours."]}}